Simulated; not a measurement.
{"formula": "TaW3", "space_group": "Cm", "property": "orbital make-up of the electronic states", "method": {"name": "r²SCAN, with Löwdin's projections of the states", "program": "our DFT code", "known_error": "In our tests on 61 crystals, our DFT code and VASP agreed within 0.05 eV on a centre and 1 point on a share nine times in ten, but another choice of orbitals often changes a share by 10 to 60% of itself, and typically moves a centre by 0.1 eV, or by 0.3 for an early metal's d and 0.7 for a metal's p."}, "notes": ["Our DFT code projects the states on free atoms' orbitals, made orthogonal by Löwdin's method, and our own script averages over energy, so counts and shares are approximate.", "A shell's centre is the mean energy of the middle 80% of its filled states, over all its element's atoms, and its marks are the means around their 10% and 90% points. Its count includes its share of the bonds, so a formally empty shell has one too.", "Energies are from the Fermi level, and states are counted down to −17 eV. A shell may have gaps between its marks, so its centre is a mean and needn't be a level. Weight in a distant band can pull a mark far out, and the centre too.", "Densities of states are of both spins, and are converged to about 5%, except beside narrow peaks and in dips. Those at the Fermi level are averaged over about 0.1 eV, so beside a steep edge they take in its tail.", "The rest of the states lies in shells that aren't named, such as most elements' outer s, or in no orbital, as between the atoms. Most metals' empty p shells aren't projected on, so their neighbours' counts and shares take in part of that weight.", "These states are calculated without spin–orbit coupling, which would split Ta 5d and W 5d."], "caution": "The crystal's structure or ground state is in some doubt; see the notes after the results.", "structure": {"cell": {"a": 9.051, "b": 9.035, "c": 6.387, "beta": 90.05}, "sites": [["Ta", "2a", 0, 0, 0], ["Ta", "2a", 0.0003, 0, 0.4971], ["Ta", "2a", 0.2534, 0, 0.7499], ["Ta", "2a", 0.5036, 0, 0.4967], ["W", "2a", 0.253, 0, 0.2473], ["W", "2a", 0.5033, 0, 0.9995], ["W", "2a", 0.7503, 0, 0.247], ["W", "2a", 0.7504, 0, 0.7495], ["W", "4b", 0.0017, 0.2513, 0.247], ["W", "4b", 0.0018, 0.2511, 0.7494], ["W", "4b", 0.2519, 0.2509, 0.4973], ["W", "4b", 0.2518, 0.251, 0.9996]], "relaxed_in": "r²SCAN", "starting_structure": "a calculated one from the Alexandria database"}, "values": {"filled_shells": {"Ta 5d": {"electrons_per_atom": 4.0, "centre_eV": -2.43, "lower_mark_eV": -4.8, "upper_mark_eV": -0.7}, "W 5d": {"electrons_per_atom": 4.9, "centre_eV": -2.65, "lower_mark_eV": -4.8, "upper_mark_eV": -0.9}}, "states_at_the_fermi_level_per_eV_per_atom": 0.33, "mean_states_per_eV_per_atom_in_ranges_from_the_fermi_level": {"−1.5 to 0 eV": 0.93, "−0.3 to 0 eV": 0.38, "0 to 0.3 eV": 0.31, "0 to 1.5 eV": 0.44}, "shares_at_the_fermi_level_percent": {"W 5d": 57, "Ta 5d": 20, "the rest": 23}, "states_at_the_fermi_level_per_eV_per_atom_of_its_element": {"Ta 5d": 0.26, "W 5d": 0.25}}, "ground_state": {"method": "r²SCAN", "program": "our DFT code", "energy_above_hull_meV_per_atom": 14, "magnetic_order": "none"}, "notes_on_the_results": {"notes": ["Within 1.5 eV of the Fermi level the density of states, per eV and atom and averaged over about 0.1 eV, is highest (1.53) at −1.45 eV. Within 1.5 eV of the Fermi level it is lowest (0.31) at +0.10 eV.", "The remaining notes are on the crystal's structure and ground state.", "Another structure of this formula, one from OQMD in space group Immm, lies 9 meV per atom below the crystal."]}, "run_times": {"this_property": ["Our DFT code, r²SCAN single point with density of states (16 atoms, 6×6×6 k-mesh, 11×11×11 k-mesh for the density of states): 2.9 min on 16 vCPUs (AMD EPYC)."]}}